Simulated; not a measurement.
{"formula": "FeS", "space_group": "P-62c", "property": "orbital make-up of the electronic states", "method": {"name": "r²SCAN, with Löwdin's projections of the states", "program": "our DFT code", "known_error": "In our tests on 61 crystals, our DFT code and VASP agreed within 0.05 eV on a centre and 1 point on a share nine times in ten, but another choice of orbitals often changes a share by 10 to 60% of itself, and typically moves a centre by 0.1 eV, or by 0.3 for an early metal's d and 0.7 for a metal's p."}, "notes": ["Our DFT code projects the states on free atoms' orbitals, made orthogonal by Löwdin's method, and our own script averages over energy, so counts and shares are approximate.", "A shell's centre is the mean energy of the middle 80% of its filled states, over all its element's atoms, and its marks are the means around their 10% and 90% points. Its count includes its share of the bonds, so a formally empty shell has one too.", "Energies are from the valence-band top, and states are counted down to −12 eV, or −17 for S 3p. A shell may have gaps between its marks, so its centre is a mean and needn't be a level. Weight in a distant band can pull a mark far out, and the centre too.", "The shares of the highest filled and the lowest empty state are means over any states that are degenerate with them. Those within 0.3 eV can differ, since a flatter band nearby can outweigh that state.", "The rest of the states lies in shells that aren't named, such as most elements' outer s, or in no orbital, as between the atoms. Most metals' empty p shells aren't projected on, so their neighbours' counts and shares take in part of that weight.", "The remaining notes are on the crystal's structure and ground state.", "A real form can lie above another if it is made at high pressure or temperature. DFT can also misrank two forms, as r²SCAN puts rutile above anatase, and hcp Co above bcc.", "r²SCAN's large moments can open a gap in a chalcogenide or pnictide of Fe, Co or Ni that is really a metal, as FeSe is, though a real gap may also be over twice as wide.", "r²SCAN can choose the wrong magnetic order, or give one to a crystal that really has none."], "caution": "The crystal's structure or ground state is in some doubt; see the notes after the results.", "values": {"filled_shells": {"Fe 3d": {"electrons_per_atom": 6.5, "centre_eV": -3.06, "lower_mark_eV": -5.3, "upper_mark_eV": -0.6}, "S 3p": {"electrons_per_atom": 4.9, "centre_eV": -4.12, "lower_mark_eV": -6.5, "upper_mark_eV": -1.2}}, "shares_within_0.3_eV_of_the_valence_band_top_percent": {"Fe 3d": 78, "S 3p": 17, "the rest": 5}, "shares_within_0.3_eV_of_the_conduction_band_bottom_percent": {"Fe 3d": 87, "S 3p": 7, "the rest": 6}, "shares_of_the_highest_filled_state_percent": {"Fe 3d": 77, "S 3p": 18, "the rest": 5}, "shares_of_the_lowest_empty_state_percent": {"Fe 3d": 84, "S 3p": 7, "the rest": 9}}, "structure": {"cell": {"a": 5.944, "c": 11.819}, "sites": [["Fe", "12i", 0.0733, 0.3978, 0.1219], ["S", "2a", 0, 0, 0], ["S", "4f", "1/3", "2/3", 0.5251], ["S", "6h", 0.3346, 0.3347, 0.25]], "relaxed_in": "r²SCAN", "starting_structure": "a measured one from the Crystallography Open Database"}, "ground_state": {"method": "r²SCAN", "program": "our DFT code", "energy_above_hull_meV_per_atom": 41, "magnetic_order": "antiferromagnetic"}, "notes_on_the_results": {"notes": ["The remaining notes are on the crystal's structure and ground state.", "The crystal lies 41 meV per atom above another structure of this formula, a measured one (COD 4124261) in space group P4/nmm."]}, "run_times": {"this_property": ["Our DFT code, r²SCAN single point with density of states (24 atoms, 108 k-points, 605-point k-mesh for the density of states, spin-polarised): 2.6 min on 16 vCPUs (AMD EPYC)."]}}